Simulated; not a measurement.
{"property": "binding energies and charge levels of a defect pair", "host": "zinc-blende GaSb", "formula": "GaSb", "space_group": "F-43m", "defect": "Be on a site of Ga next to a vacancy of Ga", "symbol": "Be_Ga–v_Ga", "method": "The defects' values and the gaps are calculated by DFT, and not measured. The main ones are the hybrid HSE06's, with r²SCAN's beside them where those were obtained. The program is the DFT code (and for some runs version 0.2.0), a plane-wave PAW code, at 420 eV, with one mean-value k-point in each supercell. In every functional the cell is held at r²SCAN's lattice, and the host's sites and the distances between them are r²SCAN's. At each charge r²SCAN relaxed many starts in the small cell (sites, bonds made or broken, spins and random moves), and the best of those in the main cell. HSE06 then relaxed the best few at the charges that might be stable, with further starts where a carrier might settle on one atom. In the main cell the lowest states' energies add r²SCAN's change from that k-point to a 2×2×2 mesh. Charged cells have Kumagai and Oba's correction (Phys. Rev. B 89, 195205), by our own code, with the static permittivity. Band edges are the perfect crystal's in the same functional, a hybrid's from a coarse mesh plus r²SCAN's change to a fine one, and they aren't shifted to the measured gap. A state's change to the 2×2×2 mesh is less sure where it holds a carrier weakly, since r²SCAN then leaves a level partly filled on that mesh. As a check of the size, r²SCAN's lowest structures were relaxed again in the large cell. There is no spin–orbit coupling, dispersion term or vibrational energy. Each run's spin is collinear and fixed. Open shells with no net spin were tried only on dangling bonds in a covalent crystal, or where some moments had turned over by themselves. Holes on separate anions were mostly tried only with parallel spins, so their net spin is undecided.", "known_error": "Against 60 measured levels of pairs, most of them in Si and none a deep one in an oxide, this method's HSE06 missed by 0.09 eV on average and by at most 0.42, so close levels or spins may be in the wrong order, and 14 of the 60 came out metastable or at or beyond a band's edge. Against 18 measured binding energies HSE06 missed by 0.21 eV on average and by at most 0.74, nearly always binding too strongly. Other functionals' values weren't checked against measurements. Levels in wide-gap oxides and nitrides are probably less sure, since they move with the share of exact exchange. The large cell moved about 95% of r²SCAN's levels and bindings by 0.09 eV or less, though it tends to move a layered host's further. Searching 61 defects again, with three times the random moves, found a lower state in HSE06 for 5 of them, by 0.2 to 0.5 eV, and at 7 of 183 stable charges.", "definitions": "The two parts are nearest neighbours of their kinds of site, and an interstitial lies beside its partner or on an atom beside it. A binding energy is the separate parts' energy less the pair's, so it's positive where they attract. At a fixed charge the parts share it in the cheapest way that their counted states allow, which may leave a hole (h⁺) or an electron (e⁻) to the crystal. At a given Fermi level each has its own stable charge, and electrons come and go at that level. A neutral defect is the lowest of its neutral state and its charged ones with their carriers given to the crystal, at the band's edge or self-trapped. Each charge has the lowest sites, shape and spin that were found for it, so a level may join states on unlike sites. Levels are thermodynamic. Stable charges, structures and unlabelled values are HSE06's. A level at or just beyond an edge is of a localised state, and may lie inside the real gap, above all where HSE06's is too narrow. Another functional's values are for the same charges, from its own valence band, and may lie outside its own gap. They're left out where no such state was obtained in it, or its lowest isn't counted. A state isn't counted if a carrier has over 30% of its weight spread on the far half of the atoms, so shallow, hydrogen-like levels are missing, and such a donor or acceptor shows as charged across the gap. Nor is one in which the host breaks down at an extreme charge, by joining its anions with more holes than the parts bring or by further atoms leaving their sites, though most that have a milder charge's shape do count, as do most pairs with v_O at +2. Such states weren't searched in full. A state's energy is its cell's less the perfect cell's, with its electrons exchanged at the valence band's top and no reservoir for its atoms. Its nearest atoms are in Å from its middle. An atom's moment is the spin in its share of the cell, which can be a neighbour's dangling bond's. A small v is a vacancy.", "notes_with_values_in_HSE06_unless_they_name_another_method": ["Some of these results are doubtful; see the notes after them."], "band_gap_eV": {"HSE06": 0.76, "r2SCAN": 0.41}, "binding_energies": {"at_fixed_charge": [{"reaction": "Be_Ga(-1) + v_Ga(-1) + h⁺ → Be_Ga–v_Ga(-1)", "binding_eV": {"HSE06": -0.08}}, {"reaction": "Be_Ga(-1) + v_Ga(-1) → Be_Ga–v_Ga(-2)", "binding_eV": {"HSE06": -0.26}}, {"reaction": "Be_Ga(-1) + v_Ga(-2) → Be_Ga–v_Ga(-3)", "binding_eV": {"HSE06": -0.38, "r2SCAN": -0.41, "r2SCAN_in_the_large_cell": -0.39}}], "by_fermi_level_in_HSE06": [{"fermi_level": "the valence band's top", "reaction": "Be_Ga(-1) + v_Ga(-1) → Be_Ga–v_Ga(-1) + e⁻", "binding_eV": {"HSE06": -0.08}}, {"fermi_level": "mid-gap", "reaction": "Be_Ga(-1) + v_Ga(-2) → Be_Ga–v_Ga(-2) + e⁻", "binding_eV": {"HSE06": -0.37}}, {"fermi_level": "the conduction band's bottom", "reaction": "Be_Ga(-1) + v_Ga(-3) → Be_Ga–v_Ga(-3) + e⁻", "binding_eV": {"HSE06": -0.73}}], "between_neutral_defects_in_HSE06": {"binding_eV": {"HSE06": -0.08}, "with_their_carriers_in_the_crystal": ["Be_Ga–v_Ga(-1)", "Be_Ga(-1)", "v_Ga(-1)"]}}, "stable_charges_in_HSE06": [-1, -2, -3], "charge_transition_levels": [{"transition": "(-1/-2)", "above_valence_band_eV": {"HSE06": 0.18}, "below_conduction_band_in_HSE06_eV": 0.57}, {"transition": "(-2/-3)", "above_valence_band_eV": {"HSE06": 0.38, "r2SCAN": 0.3, "r2SCAN_in_the_large_cell": 0.3}, "below_conduction_band_in_HSE06_eV": 0.37}], "levels_at_or_just_beyond_an_edge_in_HSE06": [{"transition": "(-3/-4)", "above_valence_band_eV": {"HSE06": 0.76, "r2SCAN": 0.61, "r2SCAN_in_the_large_cell": 0.62}, "below_conduction_band_in_HSE06_eV": 0.0}], "parts_alone": {"Be_Ga": {"stable_charges_in_HSE06": [-1], "charge_transition_levels": []}, "v_Ga": {"stable_charges_in_HSE06": [-1, -2, -3], "charge_transition_levels": [{"transition": "(-1/-2)", "above_valence_band_eV": {"HSE06": 0.27}, "below_conduction_band_in_HSE06_eV": 0.49}, {"transition": "(-2/-3)", "above_valence_band_eV": {"HSE06": 0.4, "r2SCAN": 0.32, "r2SCAN_in_the_large_cell": 0.32}, "below_conduction_band_in_HSE06_eV": 0.35}]}}, "states": [{"method": "HSE06, with r²SCAN's change to the finer mesh in its energy", "charge": -1, "stable_for_fermi_levels_eV": [0.0, 0.18], "net_spin_μB": 1, "structure": "One Be lies on a 4-fold site of Ga, with 4 Sb at 2.45 to 2.51 Å. A 4-fold site of Ga is empty, 4.31 Å from the Be. Its largest moments, in μB, are 0.20 on Sb, 0.19 on Sb and -0.10 on Sb.", "energy_eV": {"HSE06": 7477.989}, "of_which_Kumagai_Oba_correction_eV": 0.161, "nearest_atoms": ["Be 1.52 1.52 -0.04", "Sb -2.81 -0.18 -1.24", "Sb -0.12 -2.87 -1.26", "Sb -2.85 -2.89 1.41", "Sb 2.98 0.11 -1.42", "Sb 0.09 2.96 -1.42", "Sb 0.12 0.10 1.43", "Sb 2.93 2.94 1.48"], "next_state_found": {"method": "HSE06, with r²SCAN's change to the finer mesh in its energy", "higher_by_eV": {"HSE06": 0.0}, "net_spin_μB": 3, "structure": "One Be lies on a 4-fold site of Ga, with 4 Sb at 2.46 to 2.49 Å. A 4-fold site of Ga is empty, 4.34 Å from the Be. Its largest moments, in μB, are 0.59 on Sb, 0.30 on Sb, 0.29 on Sb and 0.26 on Sb."}}, {"method": "HSE06, with r²SCAN's change to the finer mesh in its energy", "charge": -2, "stable_for_fermi_levels_eV": [0.18, 0.38], "net_spin_μB": 2, "structure": "One Be lies on a 4-fold site of Ga, with 4 Sb at 2.46 to 2.49 Å. A 4-fold site of Ga is empty, 4.33 Å from the Be. Its largest moments, in μB, are 0.50 on Sb, 0.23 on Sb and 0.19 on Sb.", "energy_eV": {"HSE06": 7478.174}, "of_which_Kumagai_Oba_correction_eV": 0.416, "nearest_atoms": ["Be 1.53 1.53 -0.02", "Sb -2.83 -0.19 -1.28", "Sb -2.84 -2.91 1.36", "Sb -0.16 -2.91 -1.31", "Sb 2.96 0.10 -1.42", "Sb 0.09 2.95 -1.43", "Sb 2.94 2.95 1.45", "Sb 0.08 0.08 1.39"], "next_state_found": {"method": "HSE06, with r²SCAN's change to the finer mesh in its energy", "higher_by_eV": {"HSE06": 0.06}, "net_spin_μB": 0, "structure": "One Be lies on a 4-fold site of Ga, with 4 Sb at 2.46 to 2.52 Å. A 4-fold site of Ga is empty, 4.30 Å from the Be."}}, {"method": "HSE06, with r²SCAN's change to the finer mesh in its energy", "charge": -3, "stable_for_fermi_levels_eV": [0.38, 0.76], "net_spin_μB": 1, "structure": "One Be lies on a 4-fold site of Ga, with 4 Sb at 2.47 to 2.49 Å. A 4-fold site of Ga is empty, 4.32 Å from the Be. Its largest moments, in μB, are 0.51 on Sb.", "energy_eV": {"HSE06": 7478.559}, "of_which_Kumagai_Oba_correction_eV": 0.784, "nearest_atoms": ["Be 1.53 1.53 -0.03", "Sb -2.83 -0.18 -1.28", "Sb -2.86 -2.83 1.38", "Sb -0.16 -2.82 -1.30", "Sb 2.95 0.09 -1.44", "Sb 0.09 2.95 -1.43", "Sb 0.09 0.11 1.41", "Sb 2.94 2.95 1.45"], "next_state_found": {"method": "HSE06, with r²SCAN's change to the finer mesh in its energy", "higher_by_eV": {"HSE06": 0.15}, "net_spin_μB": 1, "structure": "One Be lies on a 4-fold site of Ga, with 4 Sb at 2.47 to 2.49 Å. A 4-fold site of Ga is empty, 4.26 Å from the Be. Its largest moments, in μB, are 0.30 on Sb."}}, {"method": "HSE06, with r²SCAN's change to the finer mesh in its energy", "charge": -4, "stable_for_fermi_levels_eV": null, "net_spin_μB": 0, "structure": "One Be lies on a 4-fold site of Ga, with 4 Sb at 2.46 to 2.50 Å. A 4-fold site of Ga is empty, 4.28 Å from the Be.", "energy_eV": {"HSE06": 7479.318}, "of_which_Kumagai_Oba_correction_eV": 1.292}], "search": {"charges_tried": [-6, -5, -4, -3, -2, -1, 0], "r2SCAN_relaxations_in_the_small_cell": 301, "r2SCAN_relaxations_in_the_main_cell": 54, "HSE06_relaxations": 9}, "host_crystal": {"lattice": "relaxed in r²SCAN", "primitive_cell_Å": ["3.0663 -3.0663 0.0000", "-3.0662 0.0000 -3.0659", "3.0663 3.0663 0.0000"], "atoms_Å": ["Ga 3.0663 3.0663 0.0000", "Sb 1.5332 -1.5332 -1.5330"], "static_permittivity_in_r2SCAN_xx_yy_zz": [16.8, 16.8, 16.8], "supercells": {"small": {"atoms": 64, "nearest_image_Å": 12.3}, "main": {"atoms": 216, "nearest_image_Å": 18.4, "matrix": [[3, 6, 3], [3, 0, 3], [3, 0, -3]], "k_point": [0.23, -0.23, -0.25]}, "large": {"atoms": 384, "nearest_image_Å": 24.5}}}, "notes_on_the_results": {"notes_with_values_in_HSE06_unless_they_name_another_method": ["Be_Ga–v_Ga(-1) has another spin within 0.1 eV, so its spin is undecided.", "Be_Ga–v_Ga(-2) has another spin within 0.1 eV, so its spin is undecided.", "In r²SCAN, at some Fermi levels, the atoms of Be_Ga–v_Ga are lower as another defect of charge 0, which isn't counted. There: One Sb lies 0.37 Å from a 4-fold site of Ga, with 3 Sb at 2.87 Å. One Be lies 0.52 Å from a 4-fold site of Ga, with 3 Sb at 2.41 Å. A 4-fold site of Sb is empty, 2.28 Å from the Sb and 3.18 Å from the Be. Those two atoms are 4.48 Å apart.", "v_Ga(-1) has another spin within 0.1 eV, so its spin is undecided.", "v_Ga(0) has a state whose carrier is too diffuse for this cell (33% of it is on the far half of the atoms), which isn't counted. As the cell gives it, it would be stable by up to 0.07 eV, so a level near that band may be missing."]}, "run_times": ["search of many r²SCAN relaxations, four at a time, in the small cell, 12 runs (63 to 64 atoms): 684 to 3,588 s each on 16 vCPUs (AMD EPYC, Intel Xeon).", "r²SCAN relaxation, in the main cell, 56 runs: 6 to 33 s each on one H100.", "HSE06 band edges, in the primitive cell (2 atoms): 10 s on 32 vCPUs (AMD EPYC).", "r²SCAN band edges, in the primitive cell, 2 runs (2 atoms): 6 to 26 s each on 32 vCPUs (AMD EPYC).", "HSE06 relaxation, in the main cell, 10 runs: 19 to 96 s each on one H100.", "r²SCAN single point, in the main cell on 2×2×2 k-points, 19 runs: 13 to 26 s each on one H100.", "r²SCAN single point, in the main cell, 8 runs: 6 to 12 s each on one H100.", "r²SCAN relaxation, in the large cell, 5 runs: 14 to 68 s each on one H100."]}